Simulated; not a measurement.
{"formula": "Zn2HfF8", "space_group": "C2/m", "property": "relaxed structure and formation energy", "method": {"name": "r²SCAN", "program": "dft", "known_error": "On oxides and halides in our tests, it missed measured formation enthalpies by 0.07 eV per atom and volumes by 1% on average. Its competing phases and elements may have used one too. Put on one zero, their energies agreed within 0.13 meV per atom in nine of ten, but about one magnetic run in fifty ended in another state."}, "notes": ["A learned potential took the relaxation's first steps, and DFT finished it. No distortion of lower symmetry was looked for, except any that an order of spins or orbitals brings, so the crystal may be unstable against one.", "The values with spin–orbit coupling rest on a further run, with no atom moved. All the others leave it out.", "The hull is built from a list of measured and predicted phases of these elements, in the same method. Most of those were relaxed by a learned potential and then loosely by DFT, which in a few left the potential's cell as it was.", "In our tests the cohesive energies of 22 transition metals missed by 0.4 eV per atom on average, and a compound carries its elements' errors in proportion.", "A label such as F1 counts that element's sites, in the structure's order.", "The formation energy is relative to hcp Zn, hcp Hf and F₂ molecules.", "Our list of phases has no other structure of this formula, so none was compared.", "The gap of a halide in r²SCAN is typically 25 to 35% too narrow, by our tests."], "structure": {"cell": {"a": 9.334, "b": 6.955, "c": 4.278, "beta": 93.53}, "sites": [["Zn", "4i", 0.3811, 0, 0.7242], ["Hf", "2a", 0, 0, 0], ["F", "4i", 0.1724, 0, 0.7438], ["F", "4i", 0.4036, 0, 0.2423], ["F", "8j", 0.1007, 0.2097, 0.248]], "relaxed_in": "r²SCAN", "before_relaxation": {"source": "a calculated one from the Alexandria database", "space_group": "C2/m", "cell": {"a": 9.403, "b": 7.036, "c": 4.411, "beta": 93.77}, "sites": [["Zn", "4i", 0.3804, 0, 0.7193], ["Hf", "2a", 0, 0, 0], ["F", "4i", 0.1705, 0, 0.747], ["F", "4i", 0.4042, 0, 0.2465], ["F", "8j", 0.1009, 0.2072, 0.2426]]}}, "values": {"formation_energy_eV_per_atom": -3.198, "energy_above_hull_meV_per_atom": 68, "cohesive_energy_eV_per_atom": 4.68, "band_gap_eV": 5.47, "gap_is_direct": false, "least_direct_gap_eV": 5.78, "density_g_per_cm3": 5.53, "volume_Å3_per_atom": 12.6, "magnetic_order": "none", "formation_energy_with_spin_orbit_eV_per_atom": -3.196, "band_gap_with_spin_orbit_eV": 5.47, "least_direct_gap_with_spin_orbit_eV": 5.77, "dimensions_of_bonding": 3, "is_polar": false, "nearest_neighbours_Å": {"Zn–F": 1.95, "Hf–F": 2.0}, "neighbours": {"Zn": "6 F at 1.95 to 2.21 Å [ZnF₆ octahedron, uneven bonds, angles 84 to 102°]", "Hf": "6 F at 2.00 Å [HfF₆ octahedron, angles 86 to 94°]", "F1": "1 Zn at 1.95 Å and 1 Hf at 2.00 Å (Zn–F–Hf 149°)", "F2": "3 Zn (1 at 2.01, 1 at 2.08 and 1 at 2.21 Å)", "F3": "1 Hf at 2.00 Å and 1 Zn at 2.03 Å (Hf–F–Zn 142°)"}, "shortest_distances_of_other_pairs_Å": {"Zn–Zn": 3.02, "Zn–Hf": 3.82}, "lowest_mixture_of_other_formulas": [{"formula": "ZnF2", "space_group": "P4_2/mnm", "share_of_atoms": 0.545, "formation_energy_eV_per_atom": -2.591, "structure_is_from": "the Materials Project"}, {"formula": "HfF4", "space_group": "P4_2/m", "share_of_atoms": 0.455, "formation_energy_eV_per_atom": -4.076, "structure_is_by_analogy": true}], "energy_above_that_mixture_meV_per_atom": 68}, "notes_on_the_results": {"notes": ["Through its 6 F, Zn shares edges with 2 Zn, and corners with 2 Zn (Zn–F–Zn 169°) and 3 Hf. Through its 6 F, Hf shares corners with 6 Zn.", "The HfF₄ in the mixture lies 6 meV per atom below a measured form, which is in space group C2/c (COD 1539700).", "No moments survive from a start with parallel spins.", "The band gap is indirect, from a point near k = (0.61, 0, 0.43) to Γ. The least direct gap lies at Γ. Here k is in the reciprocal axes of the conventional cell."]}, "run_times": {"relaxation_and_ground_state": ["The learned potential PET-MAD, first guess at the structure, which DFT may not use (11 atoms): 17 s on 4 vCPUs (AMD EPYC).", "r²SCAN single point, 3 runs (11 atoms): from 7 s (50 k-points) to 18 s (288 k-points) on 4 vCPUs (AMD EPYC), summing to 39 s.", "r²SCAN relaxation (11 atoms, 64 k-points, 5 steps): 15 s on 4 vCPUs (AMD EPYC).", "r²SCAN single point with band energies, 3 runs (11 atoms, 64 k-points): from 11 s (bands at 45 k-points) to 18 s (bands at 130 k-points) on 4 vCPUs (AMD EPYC), summing to 43 s.", "r²SCAN+SOC single point with band energies (11 atoms, 50 k-points, bands at 13 k-points): 8 s on 16 vCPUs (AMD EPYC).", "Together these used 9.7 vCPU-minutes."]}}